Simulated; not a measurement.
{"formula": "FeGe2O4", "space_group": "P4_122", "property": "electric field gradients and quadrupole couplings", "method": {"name": "r²SCAN+U (U = 2.5 eV on Fe)", "program": "dft", "known_error": "In our tests on 74 crystals, none a known magnet or with a U, 83 quadrupole couplings lay typically 10% from the measured ones, but small ones can be far off, and in four salts with nearly degenerate d orbitals Fe's Mössbauer splittings were mostly 1.6 to 3 times too large."}, "notes": ["The gradients are for atoms at rest. Vzz is the tensor's principal value of largest size. A coupling is the size of eQVzz/h, for the isotope's tabulated quadrupole moment Q (Stone, IAEA, INDC(NDS)-0833, 2021). A site's number counts its element's sites in the structure's order.", "The gradients are those of the magnetic state, whose order, uneven filling of the orbitals or slight distortion can give a site a gradient or an asymmetry that the structure's symmetry forbids. Where it makes a site's atoms differ, the largest is given. An NQR line leaves out the hyperfine field of that order, which would split it.", "The remaining notes are on the crystal's structure and ground state.", "In our tests on oxides, the gap in r²SCAN with a U missed measured ones by 0.5 eV on average, and was about as often too wide as too narrow.", "r²SCAN+U can choose the wrong magnetic order, or give one to a crystal that really has none."], "caution": "Some of these results are doubtful; see the notes after them.", "values": {"sites": {"Fe": {"Vzz_1e21_V_per_m2": 10.7, "asymmetry": 0.42}, "Ge1": {"Vzz_1e21_V_per_m2": 6.12, "asymmetry": 0.66, "isotope": "73Ge", "quadrupole_coupling_size_MHz": 29.0, "highest_NQR_line_MHz": 4.66}, "Ge2": {"Vzz_1e21_V_per_m2": 7.43, "asymmetry": 1.0, "isotope": "73Ge", "quadrupole_coupling_size_MHz": 35.2, "highest_NQR_line_MHz": 5.36}, "O1": {"Vzz_1e21_V_per_m2": 6.3, "asymmetry": 0.25, "Vzz_axis": "towards a neighbouring Ge", "isotope": "17O", "quadrupole_coupling_size_MHz": 3.9, "highest_NQR_line_MHz": 1.16}, "O2": {"Vzz_1e21_V_per_m2": -6.62, "asymmetry": 0.29, "Vzz_axis": "at 86° to its shortest bond (to Ge)", "isotope": "17O", "quadrupole_coupling_size_MHz": 4.1, "highest_NQR_line_MHz": 1.21}}}, "structure": {"cell": {"a": 6.386, "c": 8.177}, "sites": [["Fe", "4a", 0, 0.2535, 0], ["Ge", "4b", 0.5, 0.2638, 0], ["Ge", "4c", 0.2505, 0.2505, 0.375], ["O", "8d", 0.072, 0.2868, 0.7579], ["O", "8d", 0.29, 0.4882, 0.9878]], "relaxed_in": "r²SCAN+U (U = 2.5 eV on Fe)", "starting_structure": "a calculated one from the Open Quantum Materials Database"}, "ground_state": {"method": "r²SCAN+U", "program": "dft", "energy_above_hull_meV_per_atom": 238, "magnetic_order": "ferromagnetic", "kind_of_order_is_decided_in_this_method": false}, "notes_on_the_results": {"notes": ["By Löwdin's projections, O1's p orbital along the axis of Vzz holds 1.58 electrons, and the two across it 1.76 each on average; O2's p orbital along the axis of Vzz holds 1.81 electrons, and the two across it 1.60 each on average. These counts move charge from anions to cations, so they compare only between sites with like neighbours, and to about 0.03 electron. In our tests such counts followed large changes of a gradient, but not always those of about 10%.", "Where the asymmetry is near 1, Vzz's sign and axis say little.", "The remaining notes are on the crystal's structure and ground state.", "The magnetic order is undecided, since the lowest states are too close to rank with confidence.", "The gap depends on the order: in r²SCAN+U and on the same k-points, another state, with opposed spins and no net moment, has a gap that is 0.15 eV wider.", "The electrons with a U may settle in several states, and this is the lowest that a search found in this cell."]}, "run_times": {"this_property": ["r²SCAN+U single point with electric field gradients (28 atoms, 108 k-points, spin-polarised): 1.7 min on 16 vCPUs (Intel Xeon).", "r²SCAN+U single point (28 atoms, 108 k-points, spin-polarised): 1.9 min on 16 vCPUs (Intel Xeon).", "Together these used 58 vCPU-minutes."]}}